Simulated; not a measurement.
{"formula": "Ba2IrAuGe", "space_group": "P4/nmm", "property": "optical response and colour of a metal", "method": {"name": "r²SCAN", "program": "dft", "known_error": "In our tests on 21 metals, its reflectance near 633 nm missed the measured one by 4 percentage points in the median, but by 19 to 28 in copper, TiN and AuAl₂, and in an earlier test by 38 in VN."}, "notes": ["The spectrum is that of independent particles, without local fields or spin–orbit coupling. The free electrons' damping isn't calculated, but taken as 0.1 eV. The transitions between bands are smeared by 0.1 eV, and their lifetimes, which would smooth peaks and dips, are left out.", "A reflectance is a flat surface's at normal incidence, and the colour is that of its mirror reflection in daylight. They and ε are means over polarisations. The film is free-standing and has that mean ε, and the sunlight is AM1.5G. The sphere is far smaller than the wavelength, and a value for a range is a mean over photon energy. The dip is the lowest clear local minimum from 390 to 750 nm, and its place is only rough.", "r²SCAN puts the filled d bands of Au too high, so any transitions from them begin too low, in a true metal by some tenths of an eV.", "The lowest plasmon is taken as the first energy at which ε₁ rises through zero with an ε₂ under 2, or under 5 if that zero is sharp. The strongest peak of energy loss can lie far higher. Over 8 eV ε₁ often grazes zero, so the plasmon can be many eV wide, and another zero could have counted. Its energy hasn't been tested against measurement."], "structure": {"origin_choice": 2, "cell": {"a": 4.364, "c": 16.338}, "sites": [["Ba", "2c", 0.25, 0.25, 0.1679], ["Ba", "2c", 0.25, 0.25, 0.5927], ["Ir", "2a", 0.75, 0.25, 0], ["Au", "2c", 0.25, 0.25, 0.3794], ["Ge", "2c", 0.25, 0.25, 0.9242]], "relaxed_in": "r²SCAN", "starting_structure": "a calculated one from the Alexandria database"}, "values": {"unscreened_plasma_energy_of_free_electrons_eV": 1.87, "least_unscreened_plasma_energy_over_polarisations_eV": 1.74, "polarisation_of_plasmon_and_onset": "across c", "lowest_plasmon_eV": 10.41, "interband_onset_eV": null, "reflectance_percent": {"450 nm": 26, "550 nm": 39, "633 nm": 44, "650 nm": 45}, "permittivity_at_633_nm": {"ε1": 0.26, "ε2": 11}, "dip_in_reflectance": {"wavelength_nm": 460, "reflectance_percent": 26}, "interband_ε2": {"0.5 eV": 49, "0.75 eV": 34, "1 eV": 20, "1.25 eV": 16, "1.5 eV": 13, "2 eV": 10, "3 eV": 7.8, "5 eV": 6.9}, "colour_CIELAB": {"L*": 69, "a*": -2, "b*": 16, "C*": 16}, "sunlight_absorbed_by_an_opaque_piece_percent": 54, "daylight_through_a_10_nm_film_percent": 44, "width_of_hyperbolic_range_eV": 0.0, "absorption_of_a_small_sphere_in_water_um2_per_um3": {"400 to 700 nm": 24, "700 to 1350 nm": 9.5}, "mean_interband_ε2_from_800_to_2500_nm": 25}, "ground_state": {"method": "r²SCAN", "program": "dft", "energy_above_hull_meV_per_atom": 64, "magnetic_order": "none"}, "notes_on_the_results": {"notes": ["The free electrons' plasma energy is 1.87 eV (1.9 across c and 1.7 along c). The plasmon is given for light polarised across c, where the crystal conducts best. That polarisation's ε₁ first rises through zero at 0.31 eV, but with an ε₂ of 55 that is too damped to count as a plasmon. The lowest zero that is sharp, or has little loss, is the plasmon at 10.41 eV.", "Up to 8 eV, the mean ε₂ of the transitions between bands has local peaks of 7.9 at 3.0 eV and 7.0 at 5.1 eV. For light polarised across c, the ε₂ of the transitions between bands is already over 1 at 0.3 eV, the lowest energy that is looked at, so no onset is given. A clear window, in which it stays under 1 just above the plasmon, is looked for only where the plasmon lies under 5 eV.", "At 633 nm, by axis, ε is 1.3 + 13i across c and −1.8 + 5.7i along c. Depending on the polarisation, it reflects 45% across c and 42% along c, a contrast of 3 points.", "Between 0.5 and 5 eV, a small sphere of it in water absorbs with its most prominent peak at 2.56 eV, where its cross-section for each volume is 32 μm² per μm³ and ε is −0.63 + 6.7i for the polarisation that absorbs most. By 5 eV that cross-section has risen further, to 46. The sphere's plasmon needs ε₁ near −3.5 and a small ε₂.", "From 0.74 eV to 2.21 eV, ε₁ is negative for one polarisation and positive for another, and that is the widest of several such stretches. But to count as hyperbolic it has to be larger in size than ε₂ in both, and no such range is 0.05 eV wide. Within that stretch it comes nearest at 1.16 eV, where ε is 5.4 + 18i across c and −14 + 14i along c."]}, "run_times": {"this_property": ["r²SCAN single point with independent-particle optics (10 atoms, 196 k-points, 98-point k-mesh for the optics, 185 bands, k·p interpolation between the k-points): 90 s on 4 vCPUs (AMD EPYC)."]}}